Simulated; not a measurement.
{"material": "amorphous Nb₆₉Ti₃₁ oxide", "family": "optical oxide films and glasses", "design": {"base": "Nb", "second": "Ti", "second_percent": 31, "third": null, "third_percent": 0, "fourth": null, "fourth_percent": 0}, "nominal_atomic_percent": {"Nb": 20.63, "O": 70.1, "Ti": 9.27}, "method": "One cell of this glass, which learned potentials quenched from the melt and DFT then relaxed. One cell's values scatter about the glass's. Springs kept the hot anions from pairing. So fast a quench leaves more disorder than a real glass has, and the composition may really crystallise or unmix. VASP then calculated the cells in r²SCAN+rVV10 at one k-point, without spin. A cell counts as relaxed if no force is over 0.15 eV/Å. A learned potential proposes how the ions follow a strain or a field, and directions in which it slides are pinned. That can leave one cell's modulus a fifth too high. The moduli are Voigt's averages, an upper bound. Neighbours are counted within 1.32 times the cation's usual distance to its three nearest anions, and their means are over the cations. The mean bond length averages each kind of bond's median. The formation energy is from the elements' crystals and molecules, whose runs had their own cutoff and k-meshes, with no correction. The electrons' responses are plain r²SCAN's. The spectrum is of independent electrons on a finer mesh, with the empty bands raised by HSE06's shift. Tauc's line is fitted where α is 30,000 to 200,000 per cm, and no gap is given where it ends well below the cells' lowest transitions. The index is at 633 nm, from ε∞ in a finite field, with that spectrum's dispersion.", "check_against_measurements": {"summary": "Against measurements on dense films and bulk glasses of oxides and oxynitrides, this method's mean error, and its root-mean-square error in a change, were: density 1% low and 5% (45 cases); Young's modulus 18% low and 21% (29 cases); index 1% high and 3% (34 cases); dielectric constant κ 3% low and 37% (76 cases); Tauc gap 13% low and 23% (31 cases, and 1 with no value). Over amorphous materials of all sorts, they were 1% high and 2% for 50 bond lengths, and 1% high and 13% for 53 coordination numbers. No formation energy or thermal conductivity was compared.", "properties": {"density": {"bar": "met", "least_change_taken_as_resolved": "12%"}, "Young's modulus": {"bar": "missed, with an error in a change of 21% (23% among films), against a bar of 11% and 64% for predicting no change", "least_change_taken_as_resolved": "26%"}, "refractive index": {"bar": "missed, with an error in a change of 4.1% among films, against a bar of 3.5% and 19% for predicting no change", "least_change_taken_as_resolved": "7%"}, "dielectric constant κ": {"bar": "missed, with an error in a change of 37% (45% among films), against a bar of 15% and 90% for predicting no change", "least_change_taken_as_resolved": "57%"}, "Tauc gap": {"bar": "missed, with an error in a change of 23%, against a bar of 9% and 39% for predicting no change", "least_change_taken_as_resolved": "26%"}, "mean bond length": {"bar": "missed, with an error in a change of 2.7% among films, against a bar of 2% and 22% for predicting no change", "least_change_taken_as_resolved": "4%"}, "mean coordination number": {"bar": "missed, with an error in a change of 13% (15% among films), against a bar of 10% and 69% for predicting no change", "least_change_taken_as_resolved": "17%"}}}, "atoms_in_the_cell": {"Nb": 20, "O": 68, "Ti": 9}, "density_g_per_cm3": 4.181, "youngs_modulus_gpa": 82.854, "mean_coordination": 5.552, "mean_bond_length_angstrom": 1.96, "formation_energy_ev_per_atom": -2.965, "static_dielectric_constant": 24.123, "refractive_index": 2.232, "tauc_gap_ev": 4.116, "bulk_modulus_gpa": 73.901, "shear_modulus_gpa": 31.548, "electronic_dielectric_constant": 4.708, "hse06_gap_between_levels_at_gamma_ev": 4.236, "failures": [], "structure_from_the_learned_potential": {"cubic_cell_side_angstrom": 10.972, "positions_angstrom": {"Nb": [[5.879, 8.769, 9.186], [1.251, 5.173, 8.567], [5.521, 7.994, 2.21], [10.546, 9.274, 10.116], [8.793, 7.563, 7.563], [7.891, 10.156, 1.247], [4.391, 5.273, 4.023], [8.064, 4.025, 7.995], [3.504, 6.548, 10.416], [10.784, 8.729, 5.255], [10.389, 5.862, 0.624], [9.784, 3.814, 3.07], [5.142, 0.297, 0.304], [5.506, 7.937, 5.55], [6.639, 2.435, 2.395], [1.108, 0.921, 4.088], [5.57, 1.768, 8.149], [6.766, 5.443, 0.13], [0.108, 1.889, 7.463], [3.857, 10.581, 6.484]], "O": [[9.632, 10.152, 0.616], [1.143, 8.578, 6.421], [3.757, 0.852, 8.134], [8.087, 4.381, 6.065], [1.919, 3.245, 1.411], [10.914, 5.104, 9.966], [9.555, 6.876, 5.81], [2.516, 10.821, 5.333], [2.339, 5.466, 3.978], [4.183, 7.574, 8.887], [1.053, 1.799, 5.892], [4.391, 10.009, 9.909], [7.417, 10.604, 5.803], [10.958, 10.361, 4.334], [2.981, 2.005, 3.729], [2.783, 9.601, 7.84], [6.989, 1.028, 1.084], [9.378, 9.2, 6.504], [1.476, 6.085, 6.778], [6.536, 7.255, 9.983], [1.34, 9.731, 10.145], [9.71, 10.503, 8.937], [4.875, 5.348, 10.573], [9.722, 3.873, 1.271], [0.357, 7.402, 4.08], [7.033, 0.709, 8.09], [7.666, 8.971, 8.33], [1.851, 7.066, 9.082], [10.808, 4.429, 4.759], [6.618, 8.492, 3.965], [5.421, 1.785, 9.984], [6.691, 10.114, 10.492], [4.165, 7.737, 0.754], [4.666, 1.766, 1.616], [3.96, 4.004, 5.387], [1.187, 1.023, 8.695], [8.263, 2.617, 3.263], [5.549, 3.607, 3.63], [2.813, 4.683, 9.236], [5.337, 9.994, 1.79], [4.882, 1.327, 6.168], [4.885, 9.793, 4.998], [10.921, 2.19, 3.431], [6.155, 6.325, 1.834], [0.242, 5.39, 2.353], [3.948, 4.931, 2.234], [7.096, 7.282, 6.467], [3.089, 0.752, 0.043], [5.89, 1.189, 3.828], [7.399, 8.435, 1.5], [10.196, 7.929, 8.768], [8.584, 5.318, 3.531], [4.401, 7.361, 3.682], [3.832, 7.253, 6.215], [9.664, 0.891, 6.644], [10.666, 7.681, 0.388], [8.075, 10.584, 3.054], [9.336, 2.781, 8.281], [5.346, 9.164, 7.275], [8.785, 5.782, 8.187], [1.722, 0.389, 2.368], [1.987, 6.026, 0.587], [6.689, 3.862, 1.228], [6.026, 5.96, 4.844], [0.621, 3.709, 7.602], [6.206, 3.411, 7.61], [7.347, 4.297, 9.733], [8.55, 6.075, 0.467]], "Ti": [[7.955, 5.851, 5.113], [8.536, 10.706, 7.408], [2.589, 7.736, 7.51], [6.668, 10.481, 4.281], [2.805, 1.718, 1.722], [0.831, 5.824, 4.989], [2.596, 10.896, 9.401], [2.108, 4.944, 2.035], [4.509, 2.387, 4.662]]}}, "structure_relaxed_by_dft": {"cubic_cell_side_angstrom": 11.028, "positions_angstrom": {"Nb": [[5.896, 8.813, 9.239], [1.237, 5.216, 8.631], [5.526, 8.033, 2.225], [10.592, 9.307, 10.139], [8.793, 7.627, 7.58], [7.902, 10.188, 1.246], [4.46, 5.293, 3.975], [8.105, 4.075, 7.992], [3.513, 6.583, 10.466], [10.842, 8.759, 5.304], [10.443, 5.909, 0.649], [9.859, 3.822, 3.096], [5.156, 0.288, 0.302], [5.516, 7.988, 5.584], [6.679, 2.433, 2.392], [1.139, 0.921, 4.128], [5.605, 1.769, 8.184], [6.801, 5.466, 0.147], [0.117, 1.902, 7.51], [3.89, 10.633, 6.534]], "O": [[9.624, 10.153, 0.567], [1.114, 8.617, 6.512], [3.804, 0.831, 8.188], [8.12, 4.421, 6.062], [1.928, 3.243, 1.433], [10.947, 5.18, 10.024], [9.513, 6.983, 5.789], [2.559, 10.873, 5.368], [2.397, 5.459, 3.97], [4.204, 7.597, 8.932], [1.057, 1.795, 5.943], [4.397, 10.038, 9.978], [7.473, 10.626, 5.823], [0.039, 10.407, 4.398], [3.014, 2.032, 3.762], [2.802, 9.657, 7.885], [7.015, 1.002, 1.087], [9.46, 9.257, 6.582], [1.493, 6.109, 6.835], [6.559, 7.314, 10.05], [1.337, 9.78, 10.172], [9.776, 10.555, 8.963], [4.902, 5.394, 10.66], [9.791, 3.883, 1.3], [0.419, 7.403, 4.182], [7.06, 0.696, 8.115], [7.68, 9.032, 8.37], [1.841, 7.124, 9.139], [10.878, 4.483, 4.786], [6.621, 8.534, 3.99], [5.475, 1.746, 10.031], [6.704, 10.153, 10.55], [4.19, 7.757, 0.757], [4.703, 1.759, 1.629], [4.038, 4.053, 5.378], [1.211, 1.006, 8.724], [8.301, 2.643, 3.259], [5.586, 3.619, 3.6], [2.812, 4.757, 9.313], [5.342, 10.033, 1.798], [4.89, 1.351, 6.208], [4.927, 9.857, 5.03], [10.999, 2.199, 3.478], [6.145, 6.341, 1.877], [0.251, 5.412, 2.37], [3.962, 4.927, 2.202], [7.071, 7.324, 6.532], [3.103, 0.755, 0.051], [5.943, 1.205, 3.857], [7.388, 8.464, 1.51], [10.197, 7.966, 8.821], [8.645, 5.334, 3.536], [4.401, 7.387, 3.702], [3.824, 7.34, 6.239], [9.686, 0.933, 6.707], [10.711, 7.717, 0.38], [8.086, 10.612, 3.054], [9.39, 2.849, 8.294], [5.352, 9.218, 7.307], [8.857, 5.828, 8.143], [1.769, 0.393, 2.409], [1.996, 6.047, 0.594], [6.747, 3.858, 1.194], [6.069, 6.01, 4.842], [0.668, 3.712, 7.693], [6.254, 3.407, 7.643], [7.379, 4.433, 9.723], [8.585, 6.089, 0.521]], "Ti": [[7.993, 5.893, 5.094], [8.582, 10.771, 7.45], [2.594, 7.793, 7.569], [6.696, 10.532, 4.305], [2.838, 1.722, 1.736], [0.928, 5.821, 5.025], [2.603, 10.95, 9.453], [2.123, 4.955, 2.038], [4.551, 2.407, 4.684]]}}, "run_times": ["melt and quench on the learned potential PET-MAD-S 1.6 (with VASP's single points, to correct its pressure), 6 runs (97 atoms): 8,108 to 8,432 s each on 4 vCPUs (AMD EPYC).", "r²SCAN+rVV10 relaxation in VASP, 6 runs (97 atoms): 582 to 1,464 s each on 16 vCPUs (AMD EPYC, Intel Xeon).", "r²SCAN response to a field in VASP, 4 runs (97 atoms): 2,098 to 3,795 s each on 16 vCPUs (AMD EPYC, Intel Xeon).", "r²SCAN response to a field in VASP (again, by damped steps, as the Born charges had missed their sum rule), 3 runs (97 atoms): 5,636 to 6,547 s each on 16 vCPUs (AMD EPYC).", "r²SCAN+rVV10 force constants in VASP, 4 runs (97 atoms): 635 to 1,231 s each on 16 vCPUs (AMD EPYC, Intel Xeon).", "r²SCAN+rVV10 elastic constants in VASP, 6 runs (97 atoms): 940 to 1,715 s each on 16 vCPUs (AMD EPYC, Intel Xeon).", "HSE06 levels in VASP, 4 runs (97 atoms): 239 to 361 s each on 16 vCPUs (AMD EPYC).", "r²SCAN optical spectrum in VASP, 4 runs (97 atoms): 762 to 1,286 s each on 16 vCPUs (AMD EPYC)."]}